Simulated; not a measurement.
{"formula": "SrAg2MnCl6", "space_group": "R-3", "property": "relaxed structure and formation energy", "method": {"name": "r²SCAN+U+rVV10 (U = 1.7 eV on Mn)", "program": "dft", "known_error": "On oxides and halides with a U in our tests, it missed measured formation enthalpies by 0.03 eV per atom and volumes by 2% on average. Its competing phases and elements may have used any of our builds. Put on one zero, their energies agreed within 0.13 meV per atom in nine of ten, but about one magnetic run in fifty ended in another state."}, "notes": ["A learned potential took the relaxation's first steps, and DFT finished it. No distortion of lower symmetry was looked for, except any that an order of spins or orbitals brings, so the crystal may be unstable against one.", "The hull is built from a list of measured and predicted phases of these elements, in the same method. Most of those were relaxed by a learned potential and then loosely by DFT, which in a few left the potential's cell as it was.", "The energies of the metals with a U, and of O₂, F₂ and Cl₂, each have a shift that is fitted to measured formation enthalpies.", "Our list of phases has no other structure of this formula, so none was compared.", "In our tests on five chlorides and bromides, the gap in r²SCAN with a U was up to 1.5 eV too narrow.", "r²SCAN+U+rVV10 can choose the wrong magnetic order, or give one to a crystal that really has none."], "caution": "Some of these results are doubtful; see the notes after them.", "values": {"formation_energy_eV_per_atom": -1.545, "energy_above_hull_meV_per_atom": 50, "band_gap_eV": 3.51, "gap_is_direct": false, "least_direct_gap_eV": 3.56, "density_g_per_cm3": 3.71, "volume_Å3_per_atom": 25.56, "magnetic_order": "ferromagnetic", "kind_of_order_is_decided_in_this_method": false, "net_moment_μB_per_formula_unit": 5.0, "dimensions_of_bonding": 3, "is_polar": false, "nearest_neighbours_Å": {"Mn–Cl": 2.54, "Ag–Cl": 2.64, "Sr–Cl": 2.88}, "neighbours": {"Ag": "6 Cl (3 at 2.64 and 3 at 2.91 Å) [AgCl₆ octahedron, uneven bonds, angles 81 to 104°]", "Sr": "6 Cl at 2.88 Å [SrCl₆ octahedron, angles 85 to 95°]", "Mn": "6 Cl at 2.54 Å [MnCl₆ octahedron]", "Cl": "1 Mn at 2.54 Å, 2 Ag at 2.64 and 2.91 Å and 1 Sr at 2.88 Å"}, "shortest_distances_of_other_pairs_Å": {"Ag–Sr": 3.66, "Ag–Mn": 3.9, "Ag–Ag": 3.95}, "lowest_mixture_of_other_formulas": [{"formula": "AgCl", "space_group": "Fm-3m", "share_of_atoms": 0.4, "formation_energy_eV_per_atom": -0.617, "structure_is_from": "the Materials Project"}, {"formula": "MnCl2", "space_group": "R-3m", "share_of_atoms": 0.3, "formation_energy_eV_per_atom": -1.635, "structure_is_from": "the Materials Project"}, {"formula": "SrCl2", "space_group": "Pnma", "share_of_atoms": 0.3, "formation_energy_eV_per_atom": -2.857, "structure_is_by_analogy": true}], "energy_above_that_mixture_meV_per_atom": 50}, "structure": {"cell": {"a": 6.714, "c": 19.647}, "sites": [["Ag", "6c", 0, 0, 0.1864], ["Sr", "3a", 0, 0, 0], ["Mn", "3b", 0, 0, 0.5], ["Cl", "18f", 0.0157, 0.3666, 0.2414]], "relaxed_in": "r²SCAN+U+rVV10 (U = 1.7 eV on Mn)", "before_relaxation": {"source": "a calculated one from the Alexandria database", "space_group": "R-3", "cell": {"a": 6.858, "c": 19.662}, "sites": [["Ag", "6c", 0, 0, 0.199], ["Sr", "3a", 0, 0, 0], ["Mn", "3b", 0, 0, 0.5], ["Cl", "18f", 0.0161, 0.3726, 0.2404]]}}, "notes_on_the_results": {"notes": ["Another state ties with parallel spins, which are shown by convention.", "The lowest orders that were compared lie within 1 meV per magnetic atom of each other, so in this method the crystal would order only below about 10 K, if at all, unless other pairs of spins couple more strongly.", "Through its 6 Cl, Ag shares a face with 1 Sr, edges with 3 Ag and 3 Mn, and corners with 3 Sr. Through its 6 Cl, Sr shares faces with 2 Ag, and corners with 6 Ag and 6 Mn. Through its 6 Cl, Mn shares edges with 6 Ag, and corners with 6 Sr.", "The formation energy is relative to fcc Ag, fcc Sr (ferromagnetic in r²SCAN+rVV10, unlike the real metal; the moments lower that metal by about 8 meV per Sr atom), Mn's fitted energy and Cl₂'s fitted energy.", "The SrCl₂ in the mixture lies 9 meV per atom below a measured form, which is in space group Fm-3m (COD 1541509).", "The magnetic order is undecided, since the lowest states are too close to rank with confidence.", "The gap depends on the order: in r²SCAN+U+rVV10 and on the same k-points, another state, with opposed spins and no net moment, has a gap that is 0.09 eV wider.", "Occupations of the d shells' natural orbitals, out of 1 for each spin, with U = 1.7 eV on Mn: Mn, majority 1.00 × 3, 0.99 × 2 and minority 0.09 × 2, 0.02 × 3.", "The band gap is indirect, from the zone-boundary point k = (0, 0, 1.5) to Γ. Both edges of the gap belong to the majority spin. The least direct gap within one spin lies at Γ. Here k is in the reciprocal axes of the conventional cell."]}, "run_times": {"relaxation_and_ground_state": ["The learned potential PET-OMat, first guess at the structure, which DFT may not use (10 atoms): 10 s on 4 vCPUs (AMD EPYC).", "r²SCAN+U+rVV10 single point, 4 runs (spin-polarised): from 11 s (10 atoms, 32 k-points, light settings) to 17 s (20 atoms, 16 k-points, light settings) on 4 vCPUs (Intel Xeon), summing to 55 s.", "r²SCAN+U+rVV10 single point, 5 runs (spin-polarised): from 11 s (10 atoms, 196 k-points) to 54 s (20 atoms, 100 k-points) on 16 vCPUs (Intel Xeon), summing to 1.7 min.", "r²SCAN+U+rVV10 relaxation (10 atoms, 50 k-points, spin-polarised, 6 steps): 10 s on 16 vCPUs (Intel Xeon).", "r²SCAN+U+rVV10 single point with band energies, 2 runs (10 atoms, 200 k-points, spin-polarised): 17 s (bands at 41 k-points) and 18 s (bands at 21 k-points) on 16 vCPUs (Intel Xeon).", "Together these used 44 vCPU-minutes."]}}